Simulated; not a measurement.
{"formula": "Na3MnF7", "space_group": "Cm", "property": "electric field gradients and quadrupole couplings", "method": {"name": "r²SCAN+U (U = 1.7 eV on Mn)", "program": "dft", "known_error": "In our tests on 74 crystals, none a known magnet or with a U, 83 quadrupole couplings lay typically 10% from the measured ones, but small ones can be far off, and in four salts with nearly degenerate d orbitals Fe's Mössbauer splittings were mostly 1.6 to 3 times too large."}, "notes": ["The gradients are for atoms at rest. Vzz is the tensor's principal value of largest size. A coupling is the size of eQVzz/h, for the isotope's tabulated quadrupole moment Q (Stone, IAEA, INDC(NDS)-0833, 2021). A site's number counts its element's sites in the structure's order.", "The gradients are those of the magnetic state, whose order, uneven filling of the orbitals or slight distortion can give a site a gradient or an asymmetry that the structure's symmetry forbids. Where it makes a site's atoms differ, the largest is given. An NQR line leaves out the hyperfine field of that order, which would split it.", "The remaining notes are on the crystal's structure and ground state.", "In our tests on five chlorides and bromides, the gap in r²SCAN with a U was up to 1.5 eV too narrow. We have tested no fluoride, whose gap may be several eV too narrow.", "r²SCAN+U can choose the wrong magnetic order, or give one to a crystal that really has none."], "caution": "The crystal's structure or ground state is in some doubt; see the notes after the results.", "values": {"sites": {"Na1": {"Vzz_1e21_V_per_m2": 1.11, "asymmetry": 0.64, "Vzz_axis": "along b", "isotope": "23Na", "quadrupole_coupling_size_MHz": 2.79, "highest_NQR_line_MHz": 1.49}, "Na2": {"Vzz_1e21_V_per_m2": -1.67, "asymmetry": 0.3, "Vzz_axis": "towards a neighbouring F", "isotope": "23Na", "quadrupole_coupling_size_MHz": 4.2, "highest_NQR_line_MHz": 2.13}, "Mn": {"Vzz_1e21_V_per_m2": 2.03, "asymmetry": 0.53, "isotope": "55Mn", "quadrupole_coupling_size_MHz": 16.2, "highest_NQR_line_MHz": 4.62}, "F1": {"Vzz_1e21_V_per_m2": 13.0, "asymmetry": 0.13}, "F2": {"Vzz_1e21_V_per_m2": 12.8, "asymmetry": 0.15}, "F3": {"Vzz_1e21_V_per_m2": 2.2, "asymmetry": 0.79}, "F4": {"Vzz_1e21_V_per_m2": 13.5, "asymmetry": 0.1}, "F5": {"Vzz_1e21_V_per_m2": 13.9, "asymmetry": 0.12}}}, "structure": {"cell": {"a": 7.544, "b": 7.414, "c": 5.68, "beta": 116.5}, "sites": [["Na", "2a", 0, 0, 0], ["Na", "4b", 0.0119, 0.2694, 0.536], ["Mn", "2a", 0.4996, 0, 0.0278], ["F", "2a", 0.3502, 0, 0.2076], ["F", "2a", 0.6567, 0, 0.859], ["F", "2a", 0.9824, 0, 0.6169], ["F", "4b", 0.1437, 0.3183, 0.2432], ["F", "4b", 0.3539, 0.1754, 0.8045]], "relaxed_in": "r²SCAN+U (U = 1.7 eV on Mn)", "starting_structure": "a calculated one from the Alexandria database"}, "ground_state": {"method": "r²SCAN+U", "program": "dft", "energy_above_hull_meV_per_atom": 65, "magnetic_order": "ferromagnetic", "kind_of_order_is_decided_in_this_method": false}, "notes_on_the_results": {"notes": ["The remaining notes are on the crystal's structure and ground state.", "An estimate puts this formula's other structure higher. It rests on a stored DFT result in the DFT code's r²SCAN+U+rVV10, shifted by a fit to the scale of the DFT code's r²SCAN+U. Only the shift depends on a structure that a learned potential relaxed.", "The magnetic order is undecided, since the lowest states are too close to rank with confidence.", "The gap depends on the order: in r²SCAN+U and on the same k-points, another state, with opposed spins and no net moment, has a gap that is 0.11 eV wider."]}, "run_times": {"this_property": ["r²SCAN+U single point with electric field gradients (11 atoms, 288 k-points, spin-polarised): 55 s on 16 vCPUs (Intel Xeon)."]}}